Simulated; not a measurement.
{"material": "amorphous SiO₂/largely crystalline HfO₂ with an oxide layer of 50% Ce and 50% Sr", "family": "dipole layers between amorphous silica and largely crystalline hafnia", "design": {"dopant": "Sr", "codopant": "Ce", "share": 50}, "added_cations_1e14_per_cm2": {"Ce": 3.63, "Sr": 3.63}, "method": "Learned potentials made this structure. NEP89 quenched the two films, and PET-MAD relaxed them, and then, with every mass set to 25 u, melted the middle of the stack at 5000 K, held it at 3200 K for 4.5 ps, cooled it to 1400 K in 9 ps and then to 100 K, and relaxed it. r²SCAN at 500 eV (PAW, Γ point, dipole correction) then relaxed it for up to 12 steps, towards 0.12 eV/Å. Atoms tagged 0 stayed where the potentials put them, and those tagged 2 moved as one body. The undoped stacks' and crystalline oxides' values were calculated beforehand in the DFT code, with the same PAW files. A threshold shift is the vacuum step of a blank, which is the same stack with a layer of HfO₂, less this stack's.", "check_against_measurements": "This method missed its check: for six elements, differences between mean shifts were 0.32 V off, where 0.25 was allowed and predicting no change gives 0.44. That supports a large change's direction, and not its size. The other quantities are unchecked. No measured shift was compared for Ce. Measured with Sr alone, in other stacks: the most negative of five caps of unknown dose (Kirsch et al., Applied Physics Letters, 2008), whose shifts were 0.25 to 0.6 V in size (Sivasubramani et al., VLSI Symposium 2007).", "limits": "There is no silicon channel, gate metal or fixed charge, and the layer was put at the interface by hand. The potentials have no explicit long-range electrostatics. PET-MAD's energies favour large dipoles more than r²SCAN's do, so it probably exaggerates differences between layers. The slab's free faces can set its gap. The melt's height is fixed by an assumed volume for each oxide, which the added thickness mostly repeats.", "note": "This is one small glass. Its step scatters from glass to glass by 0.6 to 1.2 V, depending on the layer, so only the mean of many is a prediction. A state's shares are as the DFT code divides it among the atoms, and another division would give other shares.", "zero_of_the_shifts": "The blank only adds HfO₂ to HfO₂, which should shift nothing, yet its vacuum step lies 0.26 ± 0.05 V from that of the stack with no layer, for an unknown cause. So the zero of these shifts is unsure by about that much, and those from the blank were mostly more negative than the measured ones.", "threshold_shift_of_all_cells_V": {"mean": -0.709, "standard_error": 0.071, "cells": 123, "mean_from_the_stack_with_no_layer": -0.44}, "r2SCAN": {"vacuum_step_hafnia_less_silica_eV": -1.087, "slab_gap_eV": 1.665, "highest_filled_state_shares": {"O": 0.91, "Si": 0.0, "Hf": 0.01, "Ce": 0.05, "Sr": 0.02}, "lowest_empty_state_shares": {"O": 0.06, "Si": 0.0, "Hf": 0.0, "Ce": 0.94, "Sr": 0.0}, "threshold_shift_V": -0.341, "largest_force_left_eV_per_angstrom": 0.087, "dopants": {"Ce": {"effective_coordination_number": 4.5, "oxygen_bond_angstrom": 2.181, "share_of_its_oxygens_on_Si": 0.33, "share_of_its_oxygens_on_Hf": 0.5}, "Sr": {"effective_coordination_number": 6.3, "oxygen_bond_angstrom": 2.552, "share_of_its_oxygens_on_Si": 0.42, "share_of_its_oxygens_on_Hf": 0.47}}, "Si_O_Si_bridges": 43, "oxygens_on_one_Si": 10, "O_O_bonds": 0}, "structure_from_the_learned_potentials": {"cell_angstrom": [10.5, 10.5, 29.0], "elements": "O Si Si Si O O O Si O O O Si Si O Si O Si Si Si O Si O O Si O O O Si Si O O O O O Si O O Si O O Si O O O O Si O O Si O O O O Si O Si O O O Si Si O O Si O O O O O O O O O O O O O O O Hf O O O Hf O O O Hf O O Hf O Hf O O O O Hf O O O Hf O O Hf O O Hf Hf Hf O O O Hf O Hf O O O O O Hf Hf Hf Hf O O O Hf Hf O O Hf O O O Hf Hf Hf O Hf O O O Ce O O Sr O Sr O O O Ce Ce O Ce Sr O O O Sr O O", "tags": "00111100000110111001000110100110001110100111110011010100111110001101111012212111111212121221211121122221122121122121221212122111122212221121222111111111111111111111", "positions_angstrom": [[3.377, 3.662, 5.869], [4.443, 4.417, 6.853], [6.984, 6.388, 9.062], [3.964, 2.306, 11.561], [7.782, 6.934, 12.417], [1.505, 5.636, 11.995], [4.053, 10.207, 8.317], [3.452, 9.07, 7.314], [10.32, 10.194, 5.682], [0.429, 7.787, 6.965], [9.6, 4.135, 7.18], [4.14, 8.585, 12.202], [4.781, 0.005, 9.735], [0.727, 4.237, 5.225], [5.407, 6.457, 13.791], [4.051, 1.328, 10.282], [9.611, 5.952, 15.313], [1.226, 7.245, 8.314], [0.24, 4.218, 8.299], [4.008, 6.006, 14.449], [5.361, 7.169, 6.797], [0.87, 9.965, 8.137], [9.397, 2.346, 5.191], [8.372, 8.042, 11.372], [0.694, 1.206, 10.087], [4.699, 8.564, 6.41], [8.173, 1.838, 10.723], [9.644, 3.925, 5.593], [10.428, 0.563, 8.812], [2.666, 7.966, 11.91], [9.043, 10.356, 9.304], [4.219, 6.012, 6.73], [7.773, 5.666, 7.824], [6.551, 6.678, 5.805], [0.893, 1.603, 11.67], [4.322, 3.794, 11.052], [9.943, 3.746, 9.646], [0.819, 9.331, 6.637], [6.167, 7.364, 14.909], [2.749, 7.837, 8.152], [1.814, 3.294, 6.072], [8.027, 7.281, 9.945], [3.229, 9.476, 17.893], [4.768, 1.839, 12.842], [6.425, 5.143, 13.529], [2.114, 6.734, 10.979], [6.019, 4.172, 6.46], [0.948, 5.666, 8.41], [7.799, 0.298, 10.239], [6.367, 0.331, 9.495], [9.992, 1.498, 7.559], [9.83, 8.34, 11.973], [1.41, 1.772, 5.661], [4.42, 4.818, 9.807], [2.364, 9.515, 6.186], [7.235, 5.285, 6.315], [5.151, 7.313, 12.43], [2.336, 2.352, 11.968], [1.072, 7.493, 9.937], [9.118, 3.183, 10.949], [7.922, 5.38, 12.847], [4.112, 3.984, 8.377], [5.928, 7.349, 8.325], [10.37, 1.303, 5.977], [5.988, 5.34, 9.827], [10.265, 2.739, 11.998], [1.483, 3.366, 7.669], [7.67, 9.587, 11.375], [4.655, 9.336, 10.842], [8.212, 4.353, 11.617], [3.349, 6.005, 10.125], [8.346, 4.826, 5.198], [10.489, 9.441, 18.208], [3.421, 5.338, 21.991], [10.42, 0.087, 21.988], [8.682, 1.469, 20.154], [6.92, 7.865, 21.801], [1.772, 9.235, 19.998], [7.172, 2.561, 14.9], [3.518, 8.146, 19.581], [5.172, 6.769, 20.168], [1.588, 1.447, 20.147], [5.328, 9.221, 19.358], [10.421, 3.864, 23.377], [10.276, 6.659, 18.193], [8.669, 2.57, 23.748], [3.621, 4.177, 17.991], [1.671, 1.201, 22.271], [1.418, 9.462, 15.101], [5.17, 7.823, 23.756], [3.421, 3.863, 23.374], [8.657, 6.689, 20.119], [5.172, 1.2, 22.271], [10.324, 4.077, 17.992], [1.702, 6.737, 20.028], [5.125, 1.466, 19.988], [3.419, 2.612, 21.787], [8.787, 0.08, 18.644], [3.536, 3.416, 14.728], [1.674, 5.01, 23.807], [3.421, 0.085, 21.985], [8.671, 6.456, 22.288], [1.67, 2.57, 23.741], [9.185, 5.221, 13.874], [10.459, 8.024, 19.706], [8.671, 10.267, 23.805], [10.422, 5.34, 21.995], [6.996, 8.056, 19.655], [10.42, 9.12, 23.383], [1.644, 0.139, 18.579], [3.623, 6.786, 18.041], [5.171, 2.569, 23.743], [10.413, 2.615, 21.79], [7.439, 8.499, 15.981], [5.171, 5.009, 23.806], [8.603, 5.386, 18.394], [10.412, 7.867, 21.802], [8.668, 7.824, 23.763], [5.69, 9.515, 16.38], [6.919, 2.613, 21.788], [7.016, 1.138, 18.174], [8.67, 1.203, 22.273], [6.831, 2.692, 19.611], [5.173, 6.452, 22.284], [6.922, 3.862, 23.376], [6.857, 6.589, 18.177], [7.797, 8.952, 17.888], [6.639, 4.006, 17.949], [5.034, 0.306, 17.825], [3.421, 9.118, 23.38], [6.923, 5.338, 21.993], [1.672, 10.265, 23.802], [10.386, 2.838, 19.646], [5.17, 10.265, 23.802], [1.668, 7.824, 23.755], [8.673, 5.011, 23.809], [5.181, 5.384, 18.62], [3.438, 2.82, 19.643], [6.921, 9.118, 23.382], [5.167, 3.998, 20.06], [1.671, 6.453, 22.285], [6.922, 0.085, 21.988], [3.418, 7.863, 21.799], [8.562, 3.924, 19.789], [5.481, 3.398, 15.47], [8.64, 5.178, 16.346], [8.322, 9.92, 14.93], [2.749, 1.083, 14.385], [8.704, 9.259, 20.148], [6.228, 0.367, 14.009], [4.877, 1.429, 16.079], [0.776, 0.412, 12.724], [0.71, 5.715, 15.55], [10.371, 9.199, 13.914], [1.63, 5.4, 18.111], [4.132, 9.501, 13.522], [1.902, 4.53, 13.869], [9.424, 2.786, 15.893], [10.357, 1.431, 18.105], [9.212, 7.513, 15.281], [3.23, 1.45, 18.163], [3.647, 8.197, 15.735], [0.93, 2.94, 14.606], [1.668, 3.934, 19.766]]}, "structure_after_r2SCAN": {"cell_angstrom": [10.5, 10.5, 29.0], "elements": "O Si Si Si O O O Si O O O Si Si O Si O Si Si Si O Si O O Si O O O Si Si O O O O O Si O O Si O O Si O O O O Si O O Si O O O O Si O Si O O O Si Si O O Si O O O O O O O O O O O O O O O Hf O O O Hf O O O Hf O O Hf O Hf O O O O Hf O O O Hf O O Hf O O Hf Hf Hf O O O Hf O Hf O O O O O Hf Hf Hf Hf O O O Hf Hf O O Hf O O O Hf Hf Hf O Hf O O O Ce O O Sr O Sr O O O Ce Ce O Ce Sr O O O Sr O O", "tags": "00111100000110111001000110100110001110100111110011010100111110001101111012212111111212121221211121122221122121122121221212122111122212221121222111111111111111111111", "positions_angstrom": [[3.377, 3.662, 5.869], [4.443, 4.417, 6.853], [6.976, 6.378, 9.052], [3.98, 2.316, 11.506], [7.781, 6.909, 12.336], [1.414, 5.594, 11.843], [4.053, 10.207, 8.317], [3.452, 9.07, 7.314], [10.32, 10.194, 5.682], [0.429, 7.787, 6.965], [9.6, 4.135, 7.18], [4.124, 8.55, 12.082], [4.804, 0.041, 9.688], [0.727, 4.237, 5.225], [5.354, 6.318, 13.488], [4.12, 1.399, 10.198], [9.639, 5.781, 15.017], [1.226, 7.245, 8.314], [0.24, 4.218, 8.299], [3.883, 5.928, 13.999], [5.361, 7.169, 6.797], [0.87, 9.965, 8.137], [9.397, 2.346, 5.191], [8.376, 8.033, 11.314], [0.694, 1.176, 10.094], [4.699, 8.564, 6.41], [8.19, 1.785, 10.679], [9.644, 3.925, 5.593], [10.428, 0.563, 8.812], [2.646, 7.928, 11.856], [9.055, 10.312, 9.272], [4.219, 6.012, 6.73], [7.773, 5.666, 7.824], [6.551, 6.678, 5.805], [0.889, 1.561, 11.676], [4.244, 3.848, 11.068], [9.998, 3.674, 9.623], [0.819, 9.331, 6.637], [6.084, 7.063, 14.725], [2.749, 7.837, 8.152], [1.814, 3.294, 6.072], [8.04, 7.283, 9.892], [3.282, 9.257, 17.538], [4.833, 1.839, 12.751], [6.379, 5.017, 13.203], [2.075, 6.718, 10.912], [6.019, 4.172, 6.46], [0.948, 5.666, 8.41], [7.81, 0.262, 10.187], [6.39, 0.311, 9.435], [9.992, 1.498, 7.559], [9.836, 8.332, 11.896], [1.41, 1.772, 5.661], [4.398, 4.836, 9.79], [2.364, 9.515, 6.186], [7.235, 5.285, 6.315], [5.19, 7.305, 12.202], [2.353, 2.29, 11.924], [1.039, 7.528, 9.91], [9.133, 3.126, 10.884], [7.907, 5.319, 12.621], [4.112, 3.984, 8.377], [5.928, 7.349, 8.325], [10.37, 1.303, 5.977], [5.97, 5.342, 9.824], [10.245, 2.693, 11.985], [1.483, 3.366, 7.669], [7.652, 9.566, 11.338], [4.629, 9.382, 10.784], [8.178, 4.327, 11.376], [3.333, 6.031, 10.06], [8.346, 4.826, 5.198], [10.459, 9.186, 17.789], [3.415, 5.071, 21.556], [10.414, -0.18, 21.552], [8.694, 1.218, 19.737], [6.914, 7.598, 21.365], [1.75, 8.973, 19.542], [7.318, 2.345, 14.45], [3.522, 7.906, 19.174], [5.166, 6.504, 19.746], [1.588, 1.172, 19.69], [5.338, 8.971, 18.988], [10.415, 3.597, 22.941], [10.26, 6.419, 17.785], [8.663, 2.303, 23.312], [3.586, 3.955, 17.627], [1.664, 0.933, 21.835], [1.412, 9.485, 15.145], [5.164, 7.555, 23.321], [3.415, 3.595, 22.938], [8.642, 6.431, 19.698], [5.166, 0.932, 21.835], [10.315, 3.842, 17.611], [1.7, 6.472, 19.598], [5.096, 1.204, 19.505], [3.413, 2.344, 21.352], [8.783, -0.162, 18.242], [3.646, 3.386, 14.578], [1.668, 4.743, 23.372], [3.414, -0.183, 21.549], [8.664, 6.189, 21.852], [1.664, 2.303, 23.306], [9.206, 5.103, 13.569], [10.444, 7.785, 19.282], [8.665, 10.0, 23.369], [10.415, 5.073, 21.56], [6.99, 7.807, 19.252], [10.414, 8.852, 22.948], [1.628, -0.129, 18.1], [3.619, 6.556, 17.625], [5.164, 2.302, 23.307], [10.407, 2.348, 21.354], [7.397, 8.257, 15.672], [5.165, 4.742, 23.371], [8.596, 5.139, 18.009], [10.406, 7.599, 21.366], [8.662, 7.556, 23.327], [5.699, 9.308, 16.039], [6.913, 2.346, 21.353], [7.036, 0.907, 17.775], [8.664, 0.936, 21.838], [6.838, 2.452, 19.186], [5.167, 6.184, 21.849], [6.916, 3.595, 22.94], [6.846, 6.349, 17.747], [7.785, 8.704, 17.533], [6.638, 3.765, 17.528], [5.036, 0.109, 17.474], [3.415, 8.851, 22.944], [6.916, 5.071, 21.557], [1.666, 9.998, 23.366], [10.388, 2.573, 19.223], [5.163, 9.998, 23.367], [1.662, 7.556, 23.319], [8.666, 4.744, 23.373], [5.167, 5.136, 18.215], [3.409, 2.564, 19.198], [6.915, 8.85, 22.947], [5.169, 3.733, 19.638], [1.665, 6.185, 21.849], [6.915, -0.182, 21.552], [3.412, 7.596, 21.364], [8.548, 3.664, 19.384], [5.653, 3.205, 15.085], [8.653, 4.936, 15.974], [8.349, 9.715, 14.692], [2.816, 1.035, 14.398], [8.704, 9.013, 19.754], [6.295, 0.192, 13.709], [5.01, 1.268, 15.752], [0.776, 0.363, 12.719], [0.744, 5.604, 15.244], [10.414, 9.108, 13.861], [1.626, 5.162, 17.722], [4.125, 9.433, 13.416], [2.008, 4.422, 13.646], [9.488, 2.536, 15.536], [10.342, 1.188, 17.661], [9.224, 7.337, 15.036], [3.18, 1.24, 17.662], [3.627, 8.012, 15.455], [1.057, 2.83, 14.477], [1.654, 3.675, 19.365]]}, "run_times": ["melt and quench of 2 cells with the learned potential PET-MAD, 64 runs (164 atoms): 2,319 to 6,924 s each on 4 vCPUs (AMD EPYC, Intel Xeon).", "r²SCAN relaxation, 128 runs (164 atoms): 512 to 8,379 s each on 16 vCPUs (AMD EPYC, Intel Xeon).", "HSE06 single point, 4 runs (164 atoms): 915 to 1,430 s each on 16 vCPUs (Intel Xeon)."]}